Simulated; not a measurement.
{"formula": "CaRuIr2Ga4", "space_group": "R-3m", "property": "orbital make-up of the electronic states", "method": {"name": "r²SCAN, with Löwdin's projections of the states", "program": "our DFT code", "known_error": "In our tests on 61 crystals, our DFT code and VASP agreed within 0.05 eV on a centre and 1 point on a share nine times in ten, but another choice of orbitals often changes a share by 10 to 60% of itself, and typically moves a centre by 0.1 eV, or by 0.3 for an early metal's d and 0.7 for a metal's p."}, "notes": ["Our DFT code projects the states on free atoms' orbitals, made orthogonal by Löwdin's method, and our own script averages over energy, so counts and shares are approximate.", "A shell's centre is the mean energy of the middle 80% of its filled states, over all its element's atoms, and its marks are the means around their 10% and 90% points. Its count includes its share of the bonds, so a formally empty shell has one too.", "Energies are from the Fermi level, and states are counted down to −12 eV, or −17 for Ga 4s and Ga 4p. A shell may have gaps between its marks, so its centre is a mean and needn't be a level. Weight in a distant band can pull a mark far out, and the centre too.", "Densities of states are of both spins, and are converged to about 5%, except beside narrow peaks and in dips. Those at the Fermi level are averaged over about 0.1 eV, so beside a steep edge they take in its tail.", "The rest of the states lies in shells that aren't named, such as most elements' outer s, or in no orbital, as between the atoms. Most metals' empty p shells aren't projected on, so their neighbours' counts and shares take in part of that weight.", "The empty d shell of Ca is projected on for the shares, and not for the counts.", "The d shell of Ca is wide enough to take in part of the neighbours' states, so its weight at the Fermi level can be too high.", "These states are calculated without spin–orbit coupling, which would split Ir 5d."], "values": {"filled_shells": {"Ru 4d": {"electrons_per_atom": 7.6, "centre_eV": -2.24, "lower_mark_eV": -5.6, "upper_mark_eV": -0.6}, "Ir 5d": {"electrons_per_atom": 8.1, "centre_eV": -2.64, "lower_mark_eV": -5.1, "upper_mark_eV": -1.0}, "Ga 4s": {"electrons_per_atom": 1.1, "centre_eV": -6.97, "lower_mark_eV": -9.6, "upper_mark_eV": -2.6}, "Ga 4p": {"electrons_per_atom": 2.2, "centre_eV": -3.6, "lower_mark_eV": -8.0, "upper_mark_eV": -0.8}}, "states_at_the_fermi_level_per_eV_per_atom": 0.36, "mean_states_per_eV_per_atom_in_ranges_from_the_fermi_level": {"−1.5 to 0 eV": 0.82, "−0.3 to 0 eV": 0.48, "0 to 0.3 eV": 0.21, "0 to 1.5 eV": 0.33}, "shares_at_the_fermi_level_percent": {"Ir 5d": 32, "Ru 4d": 25, "Ga 4p": 24, "Ga 4s": 7, "Ca 3d": 6, "the rest": 6}, "states_at_the_fermi_level_per_eV_per_atom_of_its_element": {"Ca 3d": 0.17, "Ru 4d": 0.73, "Ir 5d": 0.47, "Ga 4s": 0.052, "Ga 4p": 0.17}}, "structure": {"cell": {"a": 4.19, "c": 26.409}, "sites": [["Ca", "3a", 0, 0, 0], ["Ru", "3b", 0, 0, 0.5], ["Ir", "6c", 0, 0, 0.2372], ["Ga", "6c", 0, 0, 0.1333], ["Ga", "6c", 0, 0, 0.404]], "relaxed_in": "r²SCAN", "starting_structure": "a calculated one from the Alexandria database"}, "ground_state": {"method": "r²SCAN", "program": "our DFT code", "energy_above_hull_meV_per_atom": 49, "magnetic_order": "none"}, "notes_on_the_results": {"notes": ["Within 1.5 eV of the Fermi level the density of states, per eV and atom and averaged over about 0.1 eV, is highest (1.47) at −1.05 eV. It stays above half of that from −1.83 to −0.83 eV, which reaches beyond those 1.5 eV. Within 1.5 eV of the Fermi level it is lowest (0.13) at +0.35 eV."]}, "run_times": {"this_property": ["Our DFT code, r²SCAN single point with density of states, 2 runs (8 atoms, 10×10×10 k-mesh, 18×18×18 k-mesh for the density of states): 22 to 32 s each on 16 vCPUs (AMD EPYC).", "Of these, the runs added for the analysis of the shells (methods run: r²SCAN) used 5.9 vCPU-minutes.", "Of these, the runs added for the analysis of the Fermi level (methods run: r²SCAN) used 8.5 vCPU-minutes.", "A calculation may also rest on runs that weren't added for it."]}}